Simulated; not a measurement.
{"formula": "KWO(P2O7)", "space_group": "P2_1/c", "property": "effective masses", "method": {"name": "r²SCAN+U without spin–orbit coupling or phonons, as the bare bands' conductivity masses, averaged over each edge's carriers at 300 K", "program": "The DFT code and BoltzTraP2 26.3.1"}, "notes": ["A carrier's mass is the harmonic mean over directions.", "The distance to the next band is the least at one k-point, among the states within 0.1 eV of the edge.", "A density-of-states mass is that of one band with both spins which would hold as many carriers.", "Spin–orbit coupling on its heavy atoms can change the masses markedly.", "The moments are held in their order, which a real crystal may have lost at 300 K. Another order, even of nearly the same energy, can halve or double a heavy mass.", "Values are capped at 50 mₑ. A heavier mass is only rough, and the interpolation's noise can make it far too light.", "These masses can depend strongly on the U, and with the same U two codes differed by a quarter in one of our tests. Real carriers in such a crystal may hop as small polarons, which are left out.", "Coordinates of k are in the reciprocal axes of the conventional cell.", "The remaining notes are on the crystal's structure and ground state.", "The gap in r²SCAN+U may be too narrow, but a U on Mo or W can also open a gap in a crystal that is really a metal.", "The magnetic orders were compared without spin–orbit coupling, which is strong on W, and can change which is lowest.", "r²SCAN+U can choose the wrong magnetic order, or give one to a crystal that really has none.", "A U can give moments to a compound with one d electron that really has none, as it does the metal SrVO₃, and VO₂, whose ions really pair."], "caution": "Some of these results are doubtful; see the notes after them.", "structure": {"cell": {"a": 5.063, "b": 11.814, "c": 12.566, "beta": 112.68}, "sites": [["K", "4e", 0.1765, 0.1299, 0.4491], ["W", "4e", 0.4068, 0.1179, 0.1676], ["P", "4e", 0.1126, 0.0655, 0.867], ["P", "4e", 0.1155, 0.6942, 0.849], ["O", "4e", 0.0435, 0.2107, 0.118], ["O", "4e", 0.0691, 0.1758, 0.7877], ["O", "4e", 0.1416, 0.5881, 0.9147], ["O", "4e", 0.1854, 0.5298, 0.6427], ["O", "4e", 0.2445, 0.5261, 0.3186], ["O", "4e", 0.2994, 0.1073, 0.985], ["O", "4e", 0.4074, 0.7374, 0.8549], ["O", "4e", 0.497, 0.1285, 0.3127]], "relaxed_in": "r²SCAN+U (U = 3 eV on W)", "starting_structure": "a measured one from the Crystallography Open Database"}, "values": {"electron_mass_mₑ": 13, "electron_masses_by_direction_mₑ": {"at 17° from [10−1]": 9.1, "along b": 15, "at 31° from [101]": 21}, "electron_density_of_states_mass_mₑ": 4.7, "effective_density_of_conduction_states_at_300_K_per_cm3": 2.5e+20, "conduction_bottom_at": "Γ", "distance_to_the_next_conduction_band_of_its_spin_eV": 0.0, "distance_to_the_conduction_bottom_of_the_other_spin_eV": 0.45, "hole_mass_mₑ": 6.2, "hole_masses_by_direction_mₑ": {"along a": 2.1, "along b": "over 50", "normal to the ab plane": "over 50"}, "hole_density_of_states_mass_mₑ": 7.7, "effective_density_of_valence_states_at_300_K_per_cm3": 5.4e+20, "valence_top_at": "zone-boundary point k = (0.5, 0, 0)", "distance_to_the_next_valence_band_of_its_spin_eV": 0.0, "distance_to_the_valence_top_of_the_other_spin_eV": 1.88}, "ground_state": {"method": "r²SCAN+U", "program": "dft", "energy_above_hull_meV_per_atom": 0, "magnetic_order": "ferromagnetic", "kind_of_order_is_decided_in_this_method": false}, "notes_on_the_results": {"notes": ["Holes, whose edge lies at the zone-boundary point k = (0.5, 0, 0): 2.08 mₑ along a, 230 along b and 290 normal to the ab plane, with a harmonic mean of 6.15. Their density-of-states mass, that of one band with both spins which would hold as many carriers as all their valleys do, is 7.73 mₑ. At the edge's own wavevector, the next band of its spin lies 0.02 eV lower. Among the states within 0.1 eV of the edge, that vertical distance falls to zero. The other spin's edge lies about 1.88 eV lower.", "HSE06 puts the conduction bottom in the other spin, so the electrons' masses may differ from these.", "The remaining notes are on the crystal's structure and ground state.", "The magnetic order is undecided, since the lowest states are too close to rank with confidence.", "The gap depends on the order: in r²SCAN+U and on the same k-points, another state, with opposed spins and no net moment, has a gap that is 0.05 eV wider."], "on_the_method": {"known_error": "We have no test on magnets or on bands as narrow as its electrons' and holes', whose masses depend strongly on the functional and the U, and whose real carriers often hop as small polarons."}}, "run_times": {"this_property": ["r²SCAN+U single point with band energies, 5 runs (48 atoms, 72 k-points, spin-polarised): from 74 s (bands at 30 k-points) to 4.4 min (bands at 320 k-points) on 16 vCPUs (AMD EPYC), summing to 14 min.", "BoltzTraP2, band interpolation and Boltzmann transport (48 atoms, 14 bands, 256 irreducible k-points): 5 s on 4 vCPUs (AMD EPYC).", "Together these used 3.7 vCPU-hours."]}}